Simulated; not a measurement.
{"material": "ScCu on 3C-SiC(110)", "family": "contacts to silicon carbide", "design": {"semiconductor": "3C-SiC", "face": "(110)", "contact": "ScCu"}, "name": "ScCu on 3C-SiC(110)", "semiconductor": "3C-SiC", "semiconductor_face": "(110)", "contact": "ScCu", "contact_structure": "relaxed from COD 1523972", "contact_space_group": "Pm-3m", "spin": "none, so any magnetic order is left out", "terminating_element": null, "segregated_element": null, "method": "Periodic cells of alternating semiconductor and contact, each with two interfaces and its own orientation of the contact, which takes the strain. The learned potential PET-MAD chose each cell's endings and arrangement. Our DFT code then relaxed all but the semiconductor's middle in r²SCAN (PAW, 480 eV). A barrier joins r²SCAN's Fermi level to the bulk's HSE06 band edges through the electrostatic potential in that middle, with spin–orbit coupling in the valence edge. It and the interface energy are means of the cell's two interfaces. The interface energy is against the bulk semiconductor and the strained contact, whose strain energy is the learned potential's, at the chemical potentials given, which are in the middle of any range that is left free, and against the pure element for any added atoms. That with no reservoir has each cell at the potentials that favour it least, of those that the two crystals allow. A relaxation has settled once its forces are under 0.12 eV/Å and the next step promises under 0.03 eV, or once they are under 0.35 eV/Å and two steps have gained under 0.03 eV.", "check_against_measurements": {"summary": "This method failed its comparison with measurements on such contacts. Against 8 published barriers of cleanly laid or reacted contacts on bare 6H-SiC, it was 0.39 eV off (root mean square), and 0.18 eV too high on average. Seven more, on oxygen-covered 3C-SiC, were 0.71 eV too low. Over all 15, the difference between two contacts was 0.51 eV off, which is worse than the 0.41 eV of predicting none, and had the right sign in only 12 of 23 pairs that differ by 0.2 eV or more. Most compounds, and interface energies, are unchecked. The calculated gaps are 0.11 to 0.14 eV under the measured ones in Hara's thesis (Kyoto University). So these values are this method's, and aren't known to be a real contact's.", "properties": {}}, "notes": ["every interface is clean and at 0 K; the search lets the outer 3 to 4 Å of each crystal mix, which for a reactive metal can take up most or all of the contact, as that may be only 11 Å thick", "the search is short and can miss the lowest arrangement, and the barriers have no image lowering or band bending", "the k-mesh is shifted to leave out the zone's centre, so states at a band's very edge aren't sampled; a negative barrier means that the Fermi level lies in the band, and its size is rough", "VASP supplied the band edges' small steps from the k-mesh to the true extrema, and the spin–orbit shift"], "electron_barrier_eV": 0.54, "hole_barrier_eV": 1.68, "hse06_band_gap_eV": 2.22, "interface_energy_J_per_m2": 1.08, "interface_energy_with_no_reservoir_J_per_m2": 1.14, "values_are": "means over the cells", "cells_without_a_result": 0, "barrier_standard_error_eV": 0.16, "barrier_standard_error_is": "from the 0.27 eV by which such a contact's cells usually scatter", "chemical_potentials_against_the_elements_eV": {"Si": -0.36, "C": -0.36, "Sc": -0.29, "Cu": -0.29}, "cells": [{"contact_face": "(110)", "contact_strains_percent": [-4.9, -4.9], "area_angstrom2": 26.8, "formula": "C24Cu12Sc12Si24", "electron_barrier_eV": 0.43, "hole_barrier_eV": 1.79, "interface_energy_J_per_m2": 0.79, "k_mesh": [6, 6, 1], "largest_force_eV_per_angstrom": 0.081, "relaxation_settled": true, "thickest_mixed_layer_angstrom": 0.0, "contact_atoms": 24, "contact_atoms_over_3.6_angstrom_from_the_semiconductors": 16, "structure_from_the_learned_potential": {"lattice_angstrom": [[3.079, 4.354, 0.0], [-3.079, 4.354, 0.0], [1.49, -0.026, 32.818]], "species": ["Sc", "Sc", "Cu", "Cu", "Cu", "Cu", "Sc", "Sc", "C", "C", "Si", "Si", "C", "C", "Si", "Si", "Si", "C", "Si", "C", "Si", "C", "Si", "C", "Si", "C", "Si", "C", "Si", "C", "Si", "C", "Si", "C", "Si", "C", "Si", "C", "Si", "C", "Si", "C", "Si", "C", "Si", "C", "Si", "C", "Si", "Si", "C", "C", "Si", "Si", "C", "C", "Sc", "Sc", "Cu", "Cu", "Cu", "Cu", "Sc", "Sc", "Sc", "Sc", "Cu", "Cu", "Sc", "Sc", "Cu", "Cu"], "cartesian_positions_angstrom": [[1.541, 6.192, -12.942], [-1.538, 6.426, -12.8], [0.176, 8.478, -12.35], [-0.17, 4.125, -12.346], [-0.197, 2.012, -10.676], [0.206, 6.366, -10.681], [1.542, 4.103, -10.187], [-1.537, 4.325, -9.972], [0.008, 7.652, -8.489], [-0.007, 3.299, -8.488], [1.541, 6.494, -8.464], [1.539, 2.213, -8.395], [-1.54, 5.42, -6.92], [1.54, 5.419, -6.928], [0.001, 4.342, -6.938], [-0.0, -0.013, -6.938], [-1.54, 6.536, -5.374], [0.002, 7.618, -5.396], [-1.539, 2.177, -5.381], [-0.002, 3.265, -5.396], [-3.079, 4.354, -3.848], [-1.539, 5.442, -3.848], [0.0, 4.354, -3.848], [1.539, 5.442, -3.848], [-1.539, 6.531, -2.309], [0.0, 7.619, -2.309], [-1.539, 2.177, -2.309], [0.0, 3.265, -2.309], [-3.079, 4.354, -0.77], [-1.539, 5.442, -0.77], [0.0, 4.354, -0.77], [1.539, 5.442, -0.77], [-1.539, 6.531, 0.77], [0.0, 7.619, 0.77], [-1.539, 2.177, 0.77], [0.0, 3.265, 0.77], [-3.079, 4.354, 2.309], [-1.539, 5.442, 2.309], [0.0, 4.354, 2.309], [1.539, 5.442, 2.309], [-1.539, 6.531, 3.848], [0.0, 7.619, 3.848], [-1.539, 2.177, 3.848], [0.0, 3.265, 3.848], [-3.079, 4.359, 5.374], [-1.538, 5.441, 5.396], [0.001, 4.354, 5.382], [1.538, 5.442, 5.397], [-1.54, 6.516, 6.94], [-1.538, 2.163, 6.941], [0.0, 3.242, 6.928], [0.0, 7.596, 6.919], [0.001, 0.035, 8.394], [0.0, 4.312, 8.468], [1.531, 5.471, 8.492], [-1.532, 5.472, 8.492], [-0.004, 6.5, 9.977], [-0.006, 1.908, 10.208], [1.315, 4.179, 10.691], [-1.33, 4.179, 10.69], [-1.372, 6.276, 12.363], [1.363, 6.275, 12.366], [-0.003, 8.564, 12.782], [-0.005, 4.004, 12.972], [-0.036, 1.82, 15.103], [-0.035, 6.407, 14.993], [1.348, 4.118, 15.539], [-1.411, 4.118, 15.536], [-0.028, 8.408, 17.69], [-0.029, 4.175, 17.87], [-1.611, 6.294, 17.303], [1.552, 6.294, 17.303]]}, "structure_relaxed_in_r2scan": {"lattice_angstrom": [[3.079, 4.354, 0.0], [-3.079, 4.354, 0.0], [1.5, -0.028, 32.797]], "species": ["Sc", "Sc", "Cu", "Cu", "Cu", "Cu", "Sc", "Sc", "C", "C", "Si", "Si", "C", "C", "Si", "Si", "Si", "C", "Si", "C", "Si", "C", "Si", "C", "Si", "C", "Si", "C", "Si", "C", "Si", "C", "Si", "C", "Si", "C", "Si", "C", "Si", "C", "Si", "C", "Si", "C", "Si", "C", "Si", "C", "Si", "Si", "C", "C", "Si", "Si", "C", "C", "Sc", "Sc", "Cu", "Cu", "Cu", "Cu", "Sc", "Sc", "Sc", "Sc", "Cu", "Cu", "Sc", "Sc", "Cu", "Cu"], "cartesian_positions_angstrom": [[1.541, 6.245, -12.894], [-1.538, 6.408, -12.793], [0.123, 8.491, -12.321], [-0.119, 4.138, -12.32], [-0.134, 2.005, -10.655], [0.138, 6.358, -10.656], [1.541, 4.144, -10.148], [-1.538, 4.275, -10.027], [0.001, 7.658, -8.493], [-0.0, 3.305, -8.493], [1.54, 6.488, -8.471], [1.54, 2.166, -8.439], [-1.539, 5.424, -6.913], [1.54, 5.422, -6.923], [-0.0, 4.344, -6.942], [0.001, -0.01, -6.942], [-1.539, 6.535, -5.382], [0.001, 7.618, -5.391], [-1.539, 2.179, -5.387], [-0.0, 3.264, -5.391], [-3.079, 4.354, -3.848], [-1.539, 5.442, -3.848], [0.0, 4.354, -3.848], [1.539, 5.442, -3.848], [-1.539, 6.531, -2.309], [0.0, 7.619, -2.309], [-1.539, 2.177, -2.309], [0.0, 3.265, -2.309], [-3.079, 4.354, -0.77], [-1.539, 5.442, -0.77], [0.0, 4.354, -0.77], [1.539, 5.442, -0.77], [-1.539, 6.531, 0.77], [0.0, 7.619, 0.77], [-1.539, 2.177, 0.77], [0.0, 3.265, 0.77], [-3.079, 4.354, 2.309], [-1.539, 5.442, 2.309], [0.0, 4.354, 2.309], [1.539, 5.442, 2.309], [-1.539, 6.531, 3.848], [0.0, 7.619, 3.848], [-1.539, 2.177, 3.848], [0.0, 3.265, 3.848], [-3.079, 4.358, 5.382], [-1.539, 5.441, 5.391], [-0.0, 4.356, 5.388], [1.539, 5.441, 5.391], [-1.54, 6.519, 6.944], [-1.54, 2.165, 6.944], [-0.001, 3.245, 6.924], [-0.001, 7.6, 6.913], [-0.0, -0.013, 8.439], [-0.001, 4.309, 8.474], [1.537, 5.479, 8.494], [-1.54, 5.479, 8.494], [-0.004, 6.448, 10.031], [-0.005, 1.954, 10.155], [1.387, 4.171, 10.666], [-1.399, 4.171, 10.665], [-1.428, 6.296, 12.328], [1.417, 6.296, 12.331], [-0.004, 8.554, 12.794], [-0.005, 4.058, 12.909], [-0.029, 1.879, 15.076], [-0.029, 6.369, 15.026], [1.418, 4.124, 15.535], [-1.471, 4.124, 15.533], [-0.025, 8.43, 17.71], [-0.026, 4.165, 17.806], [-1.607, 6.297, 17.283], [1.552, 6.297, 17.282]]}}, {"contact_face": "(100)", "contact_strains_percent": [6.3, 0.3], "area_angstrom2": 67.0, "formula": "C66Cu25Sc30Si66", "electron_barrier_eV": 0.73, "hole_barrier_eV": 1.5, "interface_energy_J_per_m2": 1.25, "rough_electron_barriers_at_the_semiconductors_upper_and_lower_faces_from_the_field_in_its_middle_eV": [0.94, 0.51], "k_mesh": [4, 4, 1], "largest_force_eV_per_angstrom": 0.076, "relaxation_settled": true, "thickest_mixed_layer_angstrom": 0.2, "contact_atoms": 55, "contact_atoms_over_3.6_angstrom_from_the_semiconductors": 40, "structure_from_the_learned_potential": {"lattice_angstrom": [[-6.157, 4.354, 0.0], [-3.079, -8.707, 0.0], [1.378, -4.903, 35.496]], "species": ["Sc", "Sc", "Sc", "Sc", "Sc", "Sc", "Cu", "Cu", "Cu", "Cu", "Cu", "Cu", "Sc", "Sc", "Sc", "Sc", "Sc", "Sc", "Si", "Cu", "C", "C", "C", "Si", "C", "Si", "C", "Si", "Si", "Si", "Si", "Si", "Si", "C", "C", "Si", "C", "C", "Si", "C", "C", "C", "C", "C", "C", "Si", "Si", "Si", "Si", "Si", "Si", "C", "Si", "C", "Si", "C", "Si", "C", "Si", "C", "Si", "C", "Si", "C", "Si", "C", "Si", "C", "Si", "C", "Si", "C", "Si", "C", "Si", "C", "Si", "C", "Si", "C", "Si", "C", "Si", "C", "Si", "C", "Si", "C", "Si", "C", "Si", "C", "Si", "C", "Si", "C", "Si", "C", "Si", "C", "Si", "C", "Si", "C", "Si", "C", "Si", "C", "Si", "C", "Si", "C", "Si", "C", "Si", "C", "Si", "C", "Si", "C", "Si", "C", "Si", "C", "Si", "C", "Si", "C", "Si", "C", "C", "C", "Si", "Si", "C", "C", "Si", "C", "Si", "Si", "Si", "C", "Si", "C", "Si", "Si", "C", "Si", "C", "C", "C", "Sc", "Sc", "Sc", "Sc", "Sc", "Sc", "Cu", "Cu", "Cu", "Cu", "Cu", "Cu", "Sc", "Sc", "Sc", "Sc", "Sc", "Sc", "Cu", "Cu", "Cu", "Cu", "Cu", "Cu", "Sc", "Sc", "Sc", "Sc", "Sc", "Sc", "Cu", "Cu", "Cu", "Cu", "Cu", "Cu"], "cartesian_positions_angstrom": [[-6.733, 0.474, -15.462], [-5.366, -2.462, -15.448], [-2.19, -1.006, -15.399], [-8.393, -3.967, -15.406], [-3.659, 1.969, -15.349], [-3.472, -5.296, -15.349], [-4.504, -7.384, -14.074], [-4.529, -0.283, -14.042], [-5.716, -4.626, -13.999], [-3.155, -2.988, -13.974], [-5.917, 2.345, -13.714], [-7.408, -1.958, -13.695], [-7.47, 0.467, -12.337], [-7.733, -4.318, -12.34], [-1.669, -0.607, -12.278], [-3.812, 1.46, -12.078], [-4.773, -2.128, -12.002], [-4.203, -5.727, -11.971], [-7.584, -1.863, -11.309], [-6.035, 2.34, -10.995], [-4.697, -7.565, -10.166], [-4.597, -3.307, -10.07], [-1.457, -3.197, -10.044], [-6.129, -4.389, -10.043], [-7.684, -3.243, -10.022], [-3.138, -8.605, -9.987], [-4.666, 1.07, -9.966], [-3.131, 0.0, -9.971], [-2.982, -4.257, -9.97], [-6.17, -0.034, -9.899], [-4.636, -6.527, -8.556], [-4.61, -2.232, -8.505], [-1.522, -2.154, -8.487], [-3.06, -5.449, -8.486], [-6.173, -5.446, -8.479], [-4.629, 2.187, -8.466], [-6.159, 3.305, -8.466], [-3.089, -1.114, -8.467], [-7.695, -2.193, -8.43], [-6.15, -1.145, -8.42], [-4.624, -7.605, -6.972], [-1.533, -3.264, -6.947], [-4.615, -3.281, -6.939], [-4.622, 1.096, -6.926], [-7.697, -3.28, -6.917], [-3.073, -4.359, -6.928], [-6.154, -4.364, -6.928], [-3.084, 0.005, -6.93], [-3.088, -8.693, -6.915], [-6.15, -0.002, -6.907], [-4.614, -2.182, -5.393], [-6.158, -5.445, -5.39], [-4.621, 2.179, -5.383], [-6.154, -1.092, -5.382], [-1.54, -2.178, -5.392], [-3.076, -5.446, -5.392], [-4.62, -6.532, -5.401], [-3.078, -1.088, -5.395], [-7.694, -2.177, -5.38], [-6.162, 3.268, -5.389], [-3.079, 0.0, -3.848], [-4.618, -3.265, -3.848], [-6.157, -4.354, -3.848], [-4.618, 1.088, -3.848], [0.0, 0.0, -3.848], [-1.539, -3.265, -3.848], [-3.079, -4.354, -3.848], [-1.539, 1.088, -3.848], [-6.157, 0.0, -3.848], [-7.696, -3.265, -3.848], [-4.618, -6.531, -2.309], [-3.079, -1.088, -2.309], [-4.618, -2.177, -2.309], [-6.157, -5.442, -2.309], [-7.696, -2.177, -2.309], [-6.157, 3.265, -2.309], [-1.539, -2.177, -2.309], [-3.079, -5.442, -2.309], [-4.618, 2.177, -2.309], [-6.157, -1.088, -2.309], [-3.079, -4.354, -0.77], [-1.539, 1.088, -0.77], [-3.079, 0.0, -0.77], [-4.618, -3.265, -0.77], [-6.157, 0.0, -0.77], [-7.696, -3.265, -0.77], [0.0, 0.0, -0.77], [-1.539, -3.265, -0.77], [-6.157, -4.354, -0.77], [-4.618, 1.088, -0.77], [-1.539, -2.177, 0.77], [-3.079, -5.442, 0.77], [-4.618, -6.531, 0.77], [-3.079, -1.088, 0.77], [-4.618, 2.177, 0.77], [-6.157, -1.088, 0.77], [-7.696, -2.177, 0.77], [-6.157, 3.265, 0.77], [-4.618, -2.177, 0.77], [-6.157, -5.442, 0.77], [0.0, 0.0, 2.309], [-1.539, -3.265, 2.309], [-3.079, -4.354, 2.309], [-1.539, 1.088, 2.309], [-6.157, -4.354, 2.309], [-4.618, 1.088, 2.309], [-6.157, 0.0, 2.309], [-7.696, -3.265, 2.309], [-3.079, 0.0, 2.309], [-4.618, -3.265, 2.309], [-7.696, -2.177, 3.848], [-6.157, 3.265, 3.848], [-1.539, -2.177, 3.848], [-3.079, -5.442, 3.848], [-4.618, -2.177, 3.848], [-6.157, -5.442, 3.848], [-4.618, 2.177, 3.848], [-6.157, -1.088, 3.848], [-4.618, -6.531, 3.848], [-3.079, -1.088, 3.848], [-6.16, -0.005, 5.4], [-7.696, -3.257, 5.396], [0.005, 0.003, 5.375], [-1.54, -3.268, 5.375], [-3.08, -0.0, 5.386], [-4.618, -3.255, 5.414], [-6.156, -4.344, 5.383], [-4.618, 1.08, 5.404], [-3.078, -4.347, 5.393], [-1.536, 1.089, 5.376], [-6.153, 3.22, 6.882], [-6.157, -5.461, 6.896], [-4.608, -6.522, 6.919], [-1.549, -2.18, 6.917], [-3.083, -1.093, 6.92], [-3.079, -5.441, 6.937], [-7.706, -2.184, 6.963], [-6.16, -1.092, 6.961], [-4.605, 2.149, 6.974], [-4.622, -2.179, 7.008], [-3.102, -8.699, 8.346], [-4.584, -7.61, 8.378], [-6.178, -4.331, 8.393], [-1.557, -3.228, 8.404], [-3.009, 0.055, 8.41], [-6.159, 0.108, 8.461], [-7.731, -3.298, 8.496], [-3.064, -4.346, 8.483], [-4.635, -3.26, 8.547], [-4.582, 1.138, 8.588], [-2.939, -5.147, 10.193], [-7.183, -1.942, 10.238], [-4.664, 3.029, 10.254], [-4.072, -7.233, 10.436], [-1.749, -3.002, 10.52], [-4.396, -0.231, 10.627], [-4.798, -4.075, 10.659], [-1.779, -0.659, 12.209], [-2.832, -5.257, 12.233], [-3.064, 2.019, 12.238], [-7.632, -3.693, 12.301], [-6.133, 0.547, 12.43], [-4.609, -2.166, 12.498], [-5.486, 2.824, 13.576], [-3.794, -7.332, 13.739], [-2.344, -2.987, 13.749], [-5.406, -4.509, 13.762], [-6.867, -1.571, 13.804], [-3.792, -0.017, 13.856], [-6.178, 0.678, 15.289], [-4.578, -2.289, 15.34], [-3.058, -5.156, 15.318], [-7.699, -3.771, 15.27], [-3.089, 2.121, 15.342], [-1.489, -0.836, 15.351], [-6.892, -1.525, 16.942], [-5.386, -4.443, 16.909], [-3.822, -7.329, 16.893], [-5.377, 2.804, 16.888], [-3.812, -0.106, 16.962], [-2.294, -3.012, 16.942], [-6.159, 0.698, 18.602], [-4.602, -2.296, 18.434], [-3.067, -5.167, 18.567], [-7.734, -3.696, 18.522], [-3.094, 2.082, 18.411], [-1.459, -0.857, 18.513]]}, "structure_relaxed_in_r2scan": {"lattice_angstrom": [[-6.157, 4.354, 0.0], [-3.079, -8.707, 0.0], [1.28, -4.744, 35.397]], "species": ["Sc", "Sc", "Sc", "Sc", "Sc", "Sc", "Cu", "Cu", "Cu", "Cu", "Cu", "Cu", "Sc", "Sc", "Sc", "Sc", "Sc", "Sc", "Si", "Cu", "C", "C", "C", "Si", "C", "Si", "C", "Si", "Si", "Si", "Si", "Si", "Si", "C", "C", "Si", "C", "C", "Si", "C", "C", "C", "C", "C", "C", "Si", "Si", "Si", "Si", "Si", "Si", "C", "Si", "C", "Si", "C", "Si", "C", "Si", "C", "Si", "C", "Si", "C", "Si", "C", "Si", "C", "Si", "C", "Si", "C", "Si", "C", "Si", "C", "Si", "C", "Si", "C", "Si", "C", "Si", "C", "Si", "C", "Si", "C", "Si", "C", "Si", "C", "Si", "C", "Si", "C", "Si", "C", "Si", "C", "Si", "C", "Si", "C", "Si", "C", "Si", "C", "Si", "C", "Si", "C", "Si", "C", "Si", "C", "Si", "C", "Si", "C", "Si", "C", "Si", "C", "Si", "C", "Si", "C", "Si", "C", "C", "C", "Si", "Si", "C", "C", "Si", "C", "Si", "Si", "Si", "C", "Si", "C", "Si", "Si", "C", "Si", "C", "C", "C", "Sc", "Sc", "Sc", "Sc", "Sc", "Sc", "Cu", "Cu", "Cu", "Cu", "Cu", "Cu", "Sc", "Sc", "Sc", "Sc", "Sc", "Sc", "Cu", "Cu", "Cu", "Cu", "Cu", "Cu", "Sc", "Sc", "Sc", "Sc", "Sc", "Sc", "Cu", "Cu", "Cu", "Cu", "Cu", "Cu"], "cartesian_positions_angstrom": [[-6.633, 0.287, -15.375], [-5.329, -2.683, -15.399], [-2.027, -1.134, -15.388], [-8.324, -4.082, -15.34], [-3.622, 1.845, -15.354], [-3.38, -5.462, -15.327], [-4.517, -7.524, -14.051], [-4.286, -0.506, -14.074], [-5.557, -4.94, -13.839], [-3.044, -3.087, -14.111], [-5.861, 2.242, -13.696], [-7.343, -2.007, -13.662], [-7.62, 0.431, -12.27], [-7.689, -4.35, -12.306], [-1.661, -0.722, -12.206], [-3.742, 1.431, -12.118], [-4.603, -2.483, -12.019], [-3.832, -6.121, -11.899], [-7.189, -1.915, -11.329], [-5.981, 2.277, -11.148], [-4.681, -7.626, -10.171], [-4.636, -3.199, -9.953], [-1.479, -3.16, -10.052], [-6.097, -4.359, -10.035], [-7.689, -3.248, -10.04], [-3.111, -8.67, -10.001], [-4.678, 1.052, -9.995], [-3.155, -0.034, -9.98], [-3.069, -4.206, -10.039], [-6.198, -0.018, -9.9], [-4.64, -6.543, -8.56], [-4.641, -2.175, -8.442], [-1.54, -2.149, -8.482], [-3.088, -5.436, -8.529], [-6.17, -5.46, -8.497], [-4.636, 2.174, -8.482], [-6.16, 3.294, -8.445], [-3.099, -1.095, -8.444], [-7.72, -2.18, -8.453], [-6.191, -1.107, -8.4], [-4.623, -7.606, -6.968], [-1.553, -3.254, -6.941], [-4.631, -3.27, -6.916], [-4.63, 1.098, -6.925], [-7.707, -3.27, -6.929], [-3.092, -4.352, -6.948], [-6.164, -4.362, -6.94], [-3.088, 0.015, -6.924], [-3.089, -8.697, -6.914], [-6.172, 0.014, -6.898], [-4.623, -2.178, -5.382], [-6.164, -5.442, -5.395], [-4.625, 2.18, -5.385], [-6.163, -1.088, -5.378], [-1.55, -2.174, -5.389], [-3.081, -5.442, -5.402], [-4.623, -6.527, -5.403], [-3.085, -1.083, -5.39], [-7.699, -2.176, -5.386], [-6.167, 3.268, -5.384], [-3.079, 0.0, -3.848], [-4.618, -3.265, -3.848], [-6.157, -4.354, -3.848], [-4.618, 1.088, -3.848], [0.0, 0.0, -3.848], [-1.539, -3.265, -3.848], [-3.079, -4.354, -3.848], [-1.539, 1.088, -3.848], [-6.157, 0.0, -3.848], [-7.696, -3.265, -3.848], [-4.618, -6.531, -2.309], [-3.079, -1.088, -2.309], [-4.618, -2.177, -2.309], [-6.157, -5.442, -2.309], [-7.696, -2.177, -2.309], [-6.157, 3.265, -2.309], [-1.539, -2.177, -2.309], [-3.079, -5.442, -2.309], [-4.618, 2.177, -2.309], [-6.157, -1.088, -2.309], [-3.079, -4.354, -0.77], [-1.539, 1.088, -0.77], [-3.079, 0.0, -0.77], [-4.618, -3.265, -0.77], [-6.157, 0.0, -0.77], [-7.696, -3.265, -0.77], [0.0, 0.0, -0.77], [-1.539, -3.265, -0.77], [-6.157, -4.354, -0.77], [-4.618, 1.088, -0.77], [-1.539, -2.177, 0.77], [-3.079, -5.442, 0.77], [-4.618, -6.531, 0.77], [-3.079, -1.088, 0.77], [-4.618, 2.177, 0.77], [-6.157, -1.088, 0.77], [-7.696, -2.177, 0.77], [-6.157, 3.265, 0.77], [-4.618, -2.177, 0.77], [-6.157, -5.442, 0.77], [0.0, 0.0, 2.309], [-1.539, -3.265, 2.309], [-3.079, -4.354, 2.309], [-1.539, 1.088, 2.309], [-6.157, -4.354, 2.309], [-4.618, 1.088, 2.309], [-6.157, 0.0, 2.309], [-7.696, -3.265, 2.309], [-3.079, 0.0, 2.309], [-4.618, -3.265, 2.309], [-7.696, -2.177, 3.848], [-6.157, 3.265, 3.848], [-1.539, -2.177, 3.848], [-3.079, -5.442, 3.848], [-4.618, -2.177, 3.848], [-6.157, -5.442, 3.848], [-4.618, 2.177, 3.848], [-6.157, -1.088, 3.848], [-4.618, -6.531, 3.848], [-3.079, -1.088, 3.848], [-6.159, -0.004, 5.398], [-7.693, -3.259, 5.399], [0.008, 0.0, 5.375], [-1.538, -3.265, 5.374], [-3.077, 0.001, 5.385], [-4.616, -3.256, 5.412], [-6.154, -4.347, 5.38], [-4.615, 1.079, 5.403], [-3.073, -4.346, 5.395], [-1.532, 1.088, 5.374], [-6.143, 3.224, 6.881], [-6.149, -5.462, 6.89], [-4.6, -6.52, 6.912], [-1.544, -2.169, 6.911], [-3.077, -1.084, 6.922], [-3.07, -5.439, 6.946], [-7.698, -2.186, 6.967], [-6.155, -1.09, 6.961], [-4.6, 2.145, 6.971], [-4.613, -2.17, 6.991], [-3.102, -8.706, 8.359], [-4.575, -7.606, 8.375], [-6.154, -4.334, 8.375], [-1.555, -3.222, 8.4], [-2.987, 0.054, 8.428], [-6.166, 0.102, 8.469], [-7.708, -3.314, 8.503], [-3.057, -4.334, 8.478], [-4.624, -3.244, 8.544], [-4.58, 1.137, 8.602], [-2.957, -5.13, 10.2], [-7.195, -1.895, 10.236], [-4.662, 3.045, 10.189], [-4.092, -7.206, 10.408], [-1.791, -2.895, 10.487], [-4.43, -0.206, 10.567], [-4.818, -4.075, 10.613], [-2.01, -0.573, 12.085], [-2.847, -5.196, 12.201], [-3.17, 1.976, 12.253], [-7.592, -3.676, 12.305], [-6.145, 0.578, 12.4], [-4.684, -2.127, 12.457], [-5.534, 2.86, 13.494], [-3.841, -7.342, 13.644], [-2.377, -2.926, 13.68], [-5.433, -4.503, 13.711], [-6.907, -1.553, 13.756], [-3.878, -0.006, 13.849], [-6.262, 0.719, 15.235], [-4.617, -2.309, 15.258], [-3.087, -5.147, 15.15], [-7.726, -3.749, 15.186], [-3.09, 2.124, 15.312], [-1.511, -0.842, 15.363], [-6.921, -1.518, 16.87], [-5.423, -4.426, 16.884], [-3.852, -7.301, 16.81], [-5.377, 2.81, 16.814], [-3.846, -0.13, 16.941], [-2.343, -3.034, 16.87], [-6.19, 0.751, 18.529], [-4.66, -2.284, 18.403], [-3.059, -5.238, 18.583], [-7.818, -3.641, 18.506], [-3.099, 2.078, 18.301], [-1.42, -0.879, 18.358]]}}, {"contact_face": "(110)", "contact_strains_percent": [-4.9, -4.9], "area_angstrom2": 40.2, "formula": "C41Cu18Sc18Si41", "electron_barrier_eV": 0.46, "hole_barrier_eV": 1.76, "interface_energy_J_per_m2": 1.21, "rough_electron_barriers_at_the_semiconductors_upper_and_lower_faces_from_the_field_in_its_middle_eV": [0.54, 0.38], "k_mesh": [6, 4, 1], "largest_force_eV_per_angstrom": 0.098, "relaxation_settled": true, "thickest_mixed_layer_angstrom": 0.0, "contact_atoms": 36, "contact_atoms_over_3.6_angstrom_from_the_semiconductors": 24, "structure_from_the_learned_potential": {"lattice_angstrom": [[3.079, 4.354, 0.0], [-6.157, 4.354, 0.0], [2.906, -1.614, 36.078]], "species": ["Cu", "Sc", "Cu", "Sc", "Sc", "Cu", "Cu", "Sc", "Sc", "Cu", "Cu", "Sc", "C", "Si", "Si", "C", "C", "Si", "Si", "C", "C", "Si", "Si", "C", "Si", "C", "Si", "C", "Si", "C", "Si", "C", "Si", "C", "Si", "C", "Si", "C", "Si", "C", "Si", "C", "Si", "C", "Si", "C", "Si", "C", "Si", "C", "Si", "C", "Si", "C", "Si", "C", "Si", "C", "Si", "C", "Si", "C", "Si", "C", "Si", "C", "Si", "C", "Si", "C", "Si", "C", "Si", "Si", "C", "Si", "C", "C", "Si", "C", "C", "C", "Si", "Si", "Si", "C", "Si", "C", "Si", "C", "Si", "Si", "C", "C", "Sc", "Sc", "Cu", "Cu", "Cu", "Sc", "Cu", "Sc", "Sc", "Sc", "Cu", "Cu", "Cu", "Cu", "Cu", "Sc", "Sc", "Sc", "Cu", "Cu", "Cu", "Sc", "Sc", "Sc"], "cartesian_positions_angstrom": [[-3.928, 3.12, -13.125], [-1.097, 2.426, -13.307], [0.274, 4.837, -12.881], [-3.469, 8.005, -12.969], [-2.353, 5.171, -12.627], [-4.911, 5.666, -12.351], [-0.965, 1.003, -10.964], [-0.142, 6.542, -10.769], [0.363, 3.289, -10.588], [-3.221, 6.68, -10.443], [-1.991, 4.551, -9.88], [-4.836, 4.498, -9.82], [-3.101, 3.215, -8.572], [-1.477, 2.143, -8.542], [-1.598, 6.465, -8.408], [-0.029, 3.332, -8.43], [-3.028, 7.662, -8.409], [1.566, 2.363, -8.34], [-3.079, 4.303, -6.969], [-4.602, 5.427, -6.955], [-1.539, 1.097, -6.951], [-0.0, 4.362, -6.921], [-0.003, 0.03, -6.918], [-1.555, 5.399, -6.888], [-1.55, 6.528, -5.375], [-3.087, 3.255, -5.406], [-4.61, 6.535, -5.381], [-3.077, 7.628, -5.39], [-1.536, 2.18, -5.394], [0.007, 3.266, -5.385], [-3.079, 4.354, -3.848], [-1.539, 5.442, -3.848], [-6.157, 4.354, -3.848], [-4.618, 5.442, -3.848], [0.0, 4.354, -3.848], [-1.539, 1.088, -3.848], [-1.539, 6.531, -2.309], [-3.079, 3.265, -2.309], [-4.618, 6.531, -2.309], [-3.079, 7.619, -2.309], [-1.539, 2.177, -2.309], [0.0, 3.265, -2.309], [-3.079, 4.354, -0.77], [-1.539, 5.442, -0.77], [-6.157, 4.354, -0.77], [-4.618, 5.442, -0.77], [0.0, 4.354, -0.77], [-1.539, 1.088, -0.77], [-1.539, 6.531, 0.77], [-3.079, 3.265, 0.77], [-4.618, 6.531, 0.77], [-3.079, 7.619, 0.77], [-1.539, 2.177, 0.77], [0.0, 3.265, 0.77], [-3.079, 4.354, 2.309], [-1.539, 5.442, 2.309], [-6.157, 4.354, 2.309], [-4.618, 5.442, 2.309], [0.0, 4.354, 2.309], [-1.539, 1.088, 2.309], [-1.539, 6.531, 3.848], [-3.079, 3.265, 3.848], [-4.618, 6.531, 3.848], [-3.079, 7.619, 3.848], [-1.539, 2.177, 3.848], [0.0, 3.265, 3.848], [-3.079, 4.35, 5.393], [-1.54, 5.438, 5.388], [-6.156, 4.358, 5.382], [-4.614, 5.442, 5.384], [0.001, 4.349, 5.396], [-1.54, 1.09, 5.394], [1.545, 2.183, 6.916], [-1.542, 6.524, 6.924], [-3.073, 7.624, 6.919], [-1.539, 2.173, 6.942], [0.0, 3.264, 6.94], [-3.081, 3.255, 6.943], [0.002, 0.03, 8.437], [-4.598, 5.439, 8.45], [-1.539, 5.423, 8.467], [1.523, 5.434, 8.486], [-3.086, 4.329, 8.485], [0.002, 4.326, 8.526], [1.543, 2.22, 9.948], [-3.076, 7.666, 9.964], [-1.619, 6.522, 9.978], [-0.008, 3.23, 10.012], [-1.512, 2.152, 10.044], [-3.071, 3.252, 10.113], [-2.8, 4.758, 11.396], [-6.087, 4.398, 11.51], [-4.543, 5.584, 11.544], [-1.429, 1.173, 11.645], [0.228, 3.118, 12.232], [-0.159, 6.42, 12.486], [-3.032, 7.194, 13.525], [-1.865, 4.48, 13.514], [2.083, 5.175, 13.594], [-4.412, 4.868, 13.649], [0.177, 4.563, 14.956], [-1.598, 2.665, 15.516], [-2.014, 5.864, 15.818], [2.638, 4.285, 16.067], [-3.9, 3.924, 16.023], [1.12, 2.217, 15.473], [-2.887, 7.569, 18.473], [-0.932, 1.408, 18.591], [-2.028, 4.774, 18.5], [0.297, 3.774, 18.012], [-0.231, 6.83, 18.236], [-4.49, 5.476, 18.038], [0.96, 2.164, 20.42], [0.086, 5.34, 20.435], [-4.083, 3.984, 20.308], [-1.492, 3.198, 20.902], [-2.427, 6.105, 20.674], [2.431, 4.385, 20.817]]}, "structure_relaxed_in_r2scan": {"lattice_angstrom": [[3.079, 4.354, 0.0], [-6.157, 4.354, 0.0], [2.94, -1.588, 36.04]], "species": ["Cu", "Sc", "Cu", "Sc", "Sc", "Cu", "Cu", "Sc", "Sc", "Cu", "Cu", "Sc", "C", "Si", "Si", "C", "C", "Si", "Si", "C", "C", "Si", "Si", "C", "Si", "C", "Si", "C", "Si", "C", "Si", "C", "Si", "C", "Si", "C", "Si", "C", "Si", "C", "Si", "C", "Si", "C", "Si", "C", "Si", "C", "Si", "C", "Si", "C", "Si", "C", "Si", "C", "Si", "C", "Si", "C", "Si", "C", "Si", "C", "Si", "C", "Si", "C", "Si", "C", "Si", "C", "Si", "Si", "C", "Si", "C", "C", "Si", "C", "C", "C", "Si", "Si", "Si", "C", "Si", "C", "Si", "C", "Si", "Si", "C", "C", "Sc", "Sc", "Cu", "Cu", "Cu", "Sc", "Cu", "Sc", "Sc", "Sc", "Cu", "Cu", "Cu", "Cu", "Cu", "Sc", "Sc", "Sc", "Cu", "Cu", "Cu", "Sc", "Sc", "Sc"], "cartesian_positions_angstrom": [[-3.904, 3.108, -13.077], [-1.128, 2.434, -13.266], [0.269, 4.875, -12.812], [-3.439, 8.081, -12.969], [-2.37, 5.21, -12.681], [-4.909, 5.726, -12.331], [-0.974, 0.988, -10.926], [-0.132, 6.528, -10.731], [0.344, 3.285, -10.547], [-3.257, 6.719, -10.438], [-2.024, 4.61, -9.948], [-4.828, 4.505, -9.876], [-3.094, 3.222, -8.594], [-1.471, 2.141, -8.547], [-1.6, 6.455, -8.422], [-0.018, 3.313, -8.405], [-3.018, 7.652, -8.416], [1.568, 2.338, -8.352], [-3.078, 4.3, -6.978], [-4.593, 5.433, -6.933], [-1.536, 1.092, -6.946], [0.005, 4.363, -6.922], [0.004, 0.03, -6.929], [-1.552, 5.402, -6.887], [-1.551, 6.528, -5.38], [-3.085, 3.252, -5.405], [-4.609, 6.538, -5.381], [-3.076, 7.631, -5.388], [-1.533, 2.178, -5.402], [0.007, 3.267, -5.379], [-3.079, 4.354, -3.848], [-1.539, 5.442, -3.848], [-6.157, 4.354, -3.848], [-4.618, 5.442, -3.848], [0.0, 4.354, -3.848], [-1.539, 1.088, -3.848], [-1.539, 6.531, -2.309], [-3.079, 3.265, -2.309], [-4.618, 6.531, -2.309], [-3.079, 7.619, -2.309], [-1.539, 2.177, -2.309], [0.0, 3.265, -2.309], [-3.079, 4.354, -0.77], [-1.539, 5.442, -0.77], [-6.157, 4.354, -0.77], [-4.618, 5.442, -0.77], [0.0, 4.354, -0.77], [-1.539, 1.088, -0.77], [-1.539, 6.531, 0.77], [-3.079, 3.265, 0.77], [-4.618, 6.531, 0.77], [-3.079, 7.619, 0.77], [-1.539, 2.177, 0.77], [0.0, 3.265, 0.77], [-3.079, 4.354, 2.309], [-1.539, 5.442, 2.309], [-6.157, 4.354, 2.309], [-4.618, 5.442, 2.309], [0.0, 4.354, 2.309], [-1.539, 1.088, 2.309], [-1.539, 6.531, 3.848], [-3.079, 3.265, 3.848], [-4.618, 6.531, 3.848], [-3.079, 7.619, 3.848], [-1.539, 2.177, 3.848], [0.0, 3.265, 3.848], [-3.081, 4.351, 5.394], [-1.542, 5.437, 5.386], [-6.158, 4.356, 5.384], [-4.617, 5.442, 5.382], [-0.0, 4.348, 5.399], [-1.542, 1.088, 5.392], [1.542, 2.183, 6.918], [-1.545, 6.523, 6.922], [-3.077, 7.625, 6.918], [-1.542, 2.171, 6.944], [-0.004, 3.264, 6.941], [-3.083, 3.254, 6.941], [-0.005, 0.034, 8.441], [-4.6, 5.438, 8.447], [-1.543, 5.425, 8.46], [1.52, 5.441, 8.485], [-3.088, 4.327, 8.486], [0.002, 4.332, 8.525], [1.546, 2.219, 9.948], [-3.082, 7.672, 9.956], [-1.627, 6.53, 9.97], [-0.004, 3.234, 10.012], [-1.502, 2.152, 10.056], [-3.07, 3.252, 10.119], [-2.79, 4.757, 11.414], [-6.077, 4.391, 11.526], [-4.532, 5.584, 11.535], [-1.419, 1.168, 11.652], [0.291, 3.146, 12.246], [-0.142, 6.411, 12.473], [-3.061, 7.228, 13.5], [-1.858, 4.459, 13.519], [2.091, 5.256, 13.615], [-4.406, 4.865, 13.635], [0.187, 4.552, 14.943], [-1.575, 2.653, 15.582], [-2.018, 5.86, 15.794], [2.636, 4.27, 16.039], [-3.872, 3.956, 16.006], [1.133, 2.201, 15.429], [-2.945, 7.553, 18.516], [-0.961, 1.439, 18.579], [-2.05, 4.775, 18.524], [0.33, 3.803, 18.01], [-0.302, 6.837, 18.217], [-4.53, 5.453, 18.044], [0.981, 2.201, 20.403], [0.079, 5.337, 20.376], [-4.082, 3.98, 20.309], [-1.487, 3.183, 20.848], [-2.421, 6.101, 20.741], [2.458, 4.424, 20.795]]}}], "notes_on_the_results": {"notes": ["the search could add or remove atoms at the chemical potentials given, as if from a reservoir, and the interface energy includes what that gained; had the two crystals been their only source, with pure elements left over, the same cells would give 1.14 J/m², or less if those elements reacted in turn"]}, "run_times": ["structure search with the learned potential PET-MAD, 3 runs (72 to 187 atoms): 469 to 715 s each on 16 vCPUs (AMD EPYC, Intel Xeon).", "r²SCAN relaxation in our DFT code, 3 runs (72 to 187 atoms): 155 to 244 s each on 16 vCPUs (AMD EPYC, Intel Xeon).", "r²SCAN single point in our DFT code (72 atoms): 127 s on 16 vCPUs (AMD EPYC).", "r²SCAN single point in our DFT code, 2 runs (118 to 187 atoms): 205 to 239 s each on 16 vCPUs (AMD EPYC, Intel Xeon)."]}